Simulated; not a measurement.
{"formula": "Ho6MnBi2", "space_group": "P-62m", "property": "phonon-limited electrical resistivity", "method": {"name": "An attempt at harmonic phonons and their coupling to each spin's electrons by linear response in PBEsol, without spin–orbit coupling, and then at the Boltzmann equation with the spins held as they came out, whose result our own script scales to the converged plasma energies", "program": "our DFT code"}, "notes": ["The second relaxation and the linear response have no dispersion forces.", "These numbers are for spins that are held in order, which can itself make directions differ. If the real crystal orders only below 300 K, or not at all, then at 300 K its current isn't polarised, and any disordered moments may scatter more than the phonons do.", "It's in PBEsol since we don't run r²SCAN's linear response on magnets.", "The remaining notes are on the crystal's structure and ground state.", "Ho is calculated as trivalent, with its 4f electrons held in the core, so their moment and levels are left out. Its PAW file is pslibrary's, regenerated with an added f projector that was set by agreement with VASP.", "The ground state's values with spin–orbit coupling are our DFT code's without it, plus the changes that VASP finds in r²SCAN, since our DFT code can't add it with our PAW files that hold 4f electrons in the core.", "r²SCAN+rVV10 can give a metal moments that are too large, or that the real one lacks, and can choose the wrong order."], "caution": "Some of these results are doubtful; see the notes after them.", "structure": {"cell": {"a": 8.156, "c": 4.329}, "sites": [["Ho", "3f", 0.3993, 0, 0], ["Ho", "3g", 0.763, 0, 0.5], ["Mn", "1a", 0, 0, 0], ["Bi", "2d", "1/3", "2/3", 0.5]], "relaxed_in": "r²SCAN+rVV10", "starting_structure": "a calculated one from the Materials Project"}, "values": {"resistivity_300K_microohm_cm": null}, "measured": ["The measured Curie temperature of its Ho atoms is 200 K, by neutron diffraction (Morozkin et al., Journal of Alloys and Compounds, 2006). The calculation holds the 4f electrons of Ho in the core, and so leaves out their moments."], "ground_state": {"method": "r²SCAN+rVV10", "program": "our DFT code", "energy_above_hull_meV_per_atom": 0, "magnetic_order_without_4f_moments": "ferrimagnetic"}, "notes_on_the_results": {"notes": ["No value is given. PBEsol loses or turns 47% of its moments, so the response would be of another state than the ground state's. Either state may be the real one.", "The run's numbers follow all the same. They may be far off.", "Our DFT code relaxed the crystal again in PBEsol, starting from the ground state's magnetic order, where its volume is 4.3% smaller and its cell's proportions change by 4%. The moments within its atoms' spheres are 51% below the ground state's, and its net moment is 0.05 μB per formula unit, against the ground state's 1.10. Linear response gave its harmonic phonons and their coupling to each spin's electrons, on a mesh that stands for a supercell 12 Å wide.", "With the spins held as they came out, the Boltzmann equation gives a perfect crystal 125 μΩ cm from phonons at 300 K, as the inverse of its mean conductivity. It is 119 in the plane of a and b, and 136 along c. The mean free path, weighted by the current, is 3.90 nm.", "Carriers, in PBEsol: those of one spin have a plasma energy of 1.30 eV and 0.37 states per eV per atom, with λ = 0.45 and λ_tr = 0.47. Those of the other have a plasma energy of 1.26 eV and 0.22 states per eV per atom, with λ = 0.24 and λ_tr = 0.29. λ_tr counts each collision by how much it turns the current.", "By Ziman's formula, each spin's conductivity goes as its plasma energy squared over λ_tr. If only phonons scatter, and no collision flips a spin, the current's spin polarisation is then 22% in size in the mean over directions, and up to 40% along the best one. It has no sign, since neither spin is clearly the majority.", "By Drude's formula, the resistivity is scaled from the plasma energies on the Fermi surface's mesh to the converged ones. On half as many points along each axis of that mesh, it differs by up to 3%. For a spin that carries much of the current, the density of states on the mesh for the Fermi surface is 4% above the converged one, so λ is probably about as much too high. The phonons' own mesh wasn't refined. At q = (0, 0, 0.5) and q = (0.5, 0, 0.5) in the reciprocal axes of the cell that is given, where a distortion would double the primitive cell, the phonons are merely interpolated, so an instability there could be missed.", "Magnons and disorder of the spins are left out. They add to the resistivity and mix the two spins' currents, the more so the nearer the ordering temperature is, which isn't calculated here. The 4f electrons of Ho are held in the core, so their moments neither scatter the carriers here nor count in telling which spin is the majority. Spin–orbit coupling, which mixes the spins, is left out too, and may matter with Bi."], "on_the_method": {"known_error": "It leaves out magnons and disorder of the spins, and in our tests it gave 0.24 to 0.79 times the measured resistivities of seven magnets that are ordered at 300 K, and Fe's current a polarisation of 21%, against 77% measured in a film (arXiv:2412.20531), but no crystal in those tests has 4f moments. Those runs had passed the checks that this one failed."}}, "run_times": {"this_property": ["Our DFT code, PBEsol single point, 2 runs (9 atoms, spin-polarised): 32 s (54 k-points) and 3.0 min (432 k-points) on 4 vCPUs (Intel Xeon).", "Our DFT code, PBEsol relaxation (9 atoms, 225 k-points, spin-polarised, 8 steps): 71 s on 16 vCPUs (AMD EPYC).", "Our DFT code, PBEsol DFPT electron–phonon coupling with its ground state and Boltzmann resistivity (9 atoms, 324 k-points, 12-point q-mesh, 6,144-point fine k- and q-mesh, spin-polarised): 21 min on 60 vCPUs (AMD EPYC).", "Together these used 21 vCPU-hours."]}}